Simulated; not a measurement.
{"formula": "Be2(BO3)(OH)", "space_group": "Pbca", "property": "refractive index and optical absorption", "method": {"name": "r²SCAN by independent particles, moved to HSE06's gap, without excitons, local fields, phonons or spin–orbit coupling", "program": "dft", "known_error": "In our tests on 54 crystals with direct gaps over 1.2 eV, it missed the refractive index measured below the gap by 3% on average, while Abbe numbers were about a quarter too high, and absorption near the edge was often only half the measured."}, "notes": ["The onsets share the error of HSE06's gap. In our tests on 19 crystals other than halides to which it gave over 6 eV, HSE06 missed the measured gap, mostly an edge of absorption, by 0.65 eV on average, and was usually too narrow.", "The remaining notes are on the crystal's structure and ground state.", "The gap in r²SCAN is typically 20 to 30% too narrow, by our tests."], "values": {"refractive_index_at_long_wavelengths": 1.57, "electronic_permittivity": 2.47, "refractive_index_at_589_nm": 1.58, "refractive_index_at_589_nm_by_polarisation": {"along a": 1.61, "along b": 1.55, "along c": 1.58}, "birefringence_at_long_wavelengths": 0.055, "birefringence_at_589_nm": 0.057, "abbe_number": 93, "onset_of_direct_absorption_at_1_per_μm_eV": 8.4, "onset_above_band_gap_eV": 0.62, "onset_of_direct_absorption_at_10_per_μm_eV": 9.33, "direct_absorption_at_589_nm_per_μm": 0, "efficiency_of_an_ideal_solar_cell_0.5_μm_thick_by_direct_absorption_percent": 0.0}, "measured": ["Measured: refractive index 1.59 (hambergite, at 589 nm, mean refractive index).", "Measured: refractive index 1.591 (hambergite, at 589 nm, single tabulated index).", "Measured: refractive index 1.5873 (hambergite, orthorhombic, at 589 nm, biaxial crystal).", "Measured: size of the birefringence 0.072 (hambergite, single crystal, at 589 nm, natural mineral).", "Measured: size of the birefringence 0.072 (hambergite, single crystal, at 589 nm)."], "structure": {"cell": {"a": 4.426, "b": 9.762, "c": 12.139}, "sites": [["Be", "8c", 0.2227, 0.2365, 0.068], ["Be", "8c", 0.24, 0.0015, 0.1889], ["H", "8c", 0.0396, 0.186, 0.7237], ["B", "8c", 0.2267, 0.1057, 0.3933], ["O", "8c", 0.0825, 0.6, 0.1026], ["O", "8c", 0.1173, 0.687, 0.4658], ["O", "8c", 0.1187, 0.5368, 0.3125], ["O", "8c", 0.2051, 0.1618, 0.6746]], "relaxed_in": "r²SCAN", "starting_structure": "a calculated one from the Materials Project"}, "ground_state": {"method": "r²SCAN", "program": "dft", "energy_above_hull_meV_per_atom": 0, "magnetic_order": "none"}, "notes_on_the_results": {"notes": ["Every transition is moved up by 1.24 eV, which makes the least direct gap 7.78 eV, as in HSE06. That is also its band gap.", "The transition across r²SCAN's least direct gap, at Γ, is weak: its Kane energy 2|p|²/m is 0.07 eV, as a mean over polarisations (0.00 along a, 0.20 along b and 0.00 along c). The first transition at that point whose mean Kane energy is 1 eV or more lies 0.78 eV higher.", "Direct absorption that is under 1 per μm, but can still matter in a thick piece, begins at the least direct gap of 7.78 eV.", "The polarisations' onsets lie close together: their spread, from where one reaches 1 per μm to where all do, is 0.05 eV.", "Up to 15 eV, the mean ε₂, smoothed, has a peak of 2.6 at 10.3 eV."]}, "run_times": {"this_property": ["HSE06 single point with band energies (64 atoms, 12 k-points, bands at 4 k-points): 32 s on 16 vCPUs (AMD EPYC).", "r²SCAN single point with independent-particle optics, 2 runs (64 atoms, 40 k-points): 26 s (1 k-point for the optics, 110 empty bands) and 5.6 min (154 empty bands) on 16 vCPUs (AMD EPYC).", "Together these used 1.8 vCPU-hours."]}}